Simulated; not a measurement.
{"formula": "CaSnF6", "space_group": "R-3", "property": "infrared spectrum", "method": {"name": "r²SCAN, from the harmonic vibrations at Γ and the Born charges", "program": "dft", "known_error": "In our tests of r²SCAN on 200 measured infrared and Raman lines of 41 crystals, half of the frequencies were within 1.6% and nine in ten within 7%, soft ones worst, but no intensity was compared with a measurement."}, "notes": ["By symmetry, the optical modes are 3Ag + 3Eg, seen in Raman spectra alone; and 4Au + 4Eu, seen in infrared spectra alone.", "Only a few kinds of bond are examined in naming a mode's motion, so it may also stretch others.", "The lines are at their harmonic, transverse frequencies. Stability away from Γ wasn't calculated. Intensities are areas, averaged over directions and for a mole of the formula as it's written. A relative one has the largest as 100, and is null where symmetry forbids the line. Brackets give the direction of the field that is absorbed. Only the main shares of the kinetic energy are given.", "The values leave out spin–orbit coupling.", "The remaining notes are on the crystal's structure and ground state.", "The gap of a halide in r²SCAN is typically 25 to 35% too narrow, by our tests."], "structure": {"cell": {"a": 5.678, "c": 14.707}, "sites": [["Ca", "3a", 0, 0, 0], ["Sn", "3b", 0, 0, 0.5], ["F", "18f", 0.0237, 0.4214, 0.2442]], "relaxed_in": "r²SCAN", "starting_structure": "a calculated one from the Materials Project"}, "values": {"infrared_active_lines": 8, "strongest_line_cm-1": 559, "its_intensity_km_per_mol": 767, "total_intensity_km_per_mol": 1951, "highest_polar_longitudinal_frequency_cm-1": 637, "lines": [{"frequency_cm-1": 70, "symmetry": "Eg", "relative_intensity": null, "raman_active": true, "kinetic_energy": "F 100%", "motion": "turns SnF₆ groups"}, {"frequency_cm-1": 127, "symmetry": "Ag", "relative_intensity": null, "raman_active": true, "kinetic_energy": "F 100%", "motion": "turns SnF₆ groups"}, {"frequency_cm-1": 140, "symmetry": "Eu (⊥ c)", "relative_intensity": 3, "raman_active": false, "kinetic_energy": "F 96%", "motion": "bends SnF₆ groups"}, {"frequency_cm-1": 149, "symmetry": "Au (∥ c)", "relative_intensity": 4, "raman_active": false, "kinetic_energy": "F 83%, Ca 16%", "motion": "bends SnF₆ groups"}, {"frequency_cm-1": 190, "symmetry": "Eu (⊥ c)", "relative_intensity": 41, "raman_active": false, "kinetic_energy": "F 53%, Ca 32%, Sn 15%", "motion": "bends SnF₆ groups"}, {"frequency_cm-1": 197, "symmetry": "Au (∥ c)", "relative_intensity": 26, "raman_active": false, "kinetic_energy": "F 75%", "motion": "bends SnF₆ groups"}, {"frequency_cm-1": 236, "symmetry": "Ag", "relative_intensity": null, "raman_active": true, "kinetic_energy": "F 100%", "motion": "bends SnF₆ groups"}, {"frequency_cm-1": 249, "symmetry": "Eg", "relative_intensity": null, "raman_active": true, "kinetic_energy": "F 100%", "motion": "bends SnF₆ groups"}, {"frequency_cm-1": 294, "symmetry": "Eu (⊥ c)", "relative_intensity": 23, "raman_active": false, "kinetic_energy": "Ca 48%, F 26%, Sn 26%"}, {"frequency_cm-1": 294, "symmetry": "Au (∥ c)", "relative_intensity": 4, "raman_active": false, "kinetic_energy": "Ca 58%, Sn 25%, F 17%"}, {"frequency_cm-1": 486, "symmetry": "Eg", "relative_intensity": null, "raman_active": true, "kinetic_energy": "F 100%", "motion": "stretches Sn–F antisymmetrically"}, {"frequency_cm-1": 559, "symmetry": "Eu (⊥ c)", "relative_intensity": 100, "raman_active": false, "kinetic_energy": "F 83%, Sn 16%", "motion": "stretches Sn–F antisymmetrically"}, {"frequency_cm-1": 560, "symmetry": "Au (∥ c)", "relative_intensity": 54, "raman_active": false, "kinetic_energy": "F 83%, Sn 17%", "motion": "stretches Sn–F antisymmetrically"}, {"frequency_cm-1": 614, "symmetry": "Ag", "relative_intensity": null, "raman_active": true, "kinetic_energy": "F 100%", "motion": "stretches Sn–F symmetrically"}]}, "ground_state": {"method": "r²SCAN", "program": "dft", "energy_above_hull_meV_per_atom": 0, "magnetic_order": "none"}, "notes_on_the_results": {"notes": ["The Born charges, as means over directions and each element's atoms, are 2.46 for Ca, 3.67 for Sn and −1.02 for F. A line's dipole needn't follow from the mean Born charges, since their principal values run from −1.70 to −0.67 for F."]}, "run_times": {"this_property": ["r²SCAN DFPT Γ-point phonons, permittivity and Born charges with their ground state (8 atoms, 4×4×4 k-mesh, further k-points of its own for the field's response): 10 s on 16 vCPUs (AMD EPYC)."]}}